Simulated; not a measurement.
{"formula": "ZrO2", "space_group": "Pca2_1", "property": "point defect", "of": {"defect": "La on Zr's site"}, "method": {"name": "HSE06 supercell at one k-point, with the atoms relaxed from where r²SCAN left them after a search in PBEsol, and corrected for its size, with r²SCAN's changes of energy in a larger supercell of 192 atoms", "program": "VASP 6.6.1, with our DFT code for the band gap and the permittivities, and pydefect 0.10.1 for the correction", "known_error": "Only two deep acceptors' levels were checked, which were 0.06 and 0.13 eV deeper than measured; it binds localised holes less deeply than our study in r²SCAN, by up to 2 eV in the widest gaps; those tests had no larger supercell and no relaxation in the hybrid. This method failed a later check on impurities of many sorts, though it would have passed without the cases in Ge. It missed 11 of 52 measured levels, and we allowed at most a fifth. With each missed one put at a band edge, it was off by 17% of the gap on average, and a guess of mid-gap by 24%. That leaves out 54 more, which it hadn't settled or hadn't been run for. Of the 33 in hosts other than Ge it missed 2, and was off by 9%, against that guess's 24%."}, "notes": ["Charges from +1 to −1 were calculated, in a supercell of 96 atoms whose images lie 10.6 Å apart. There, at one mean-value k-point, away from Γ, VASP relaxed 25 defect structures with PBEsol, and then, with r²SCAN, the best at each charge that the defect held. A relaxation stops, often at its first step in the second functional, once it is predicted to gain under 4 meV more in the first or 8 meV in the second, and that gain is counted. One that runs out of steps may have up to 50 meV left. The size correction (after Kumagai and Oba) uses a static permittivity of 22 to 28 by axis.", "Where La has a partly filled d or f shell, its levels are less sure, since its starting structures and spins are r²SCAN's, and a hybrid too can misplace such a shell.", "This La has no valence electron left to give once the defect's charge is −1, so at +1 the further holes are on the host's atoms, some of which may have formed a new bond. Only the nearest neighbours are listed, so longer bonds may be left out.", "The remaining notes are on the crystal's structure and ground state.", "The gap in r²SCAN is typically 20 to 30% too narrow, by our tests."], "caution": "Some of these results are doubtful; see the notes after them.", "structure": {"cell": {"a": 5.287, "b": 5.073, "c": 5.098}, "sites": [["Zr", "4a", 0.0306, 0.2336, 0], ["O", "4a", 0.1342, 0.4323, 0.3582], ["O", "4a", 0.2294, 0.9637, 0.7512]], "relaxed_in": "r²SCAN", "starting_structure": "a calculated one from the Materials Project"}, "values": {"host_band_gap_eV": 5.51, "stable_charges": [1, 0, -1], "transition_levels": [{"charges": "+1/0", "above_valence_band_eV": 0.66, "below_conduction_band_eV": 4.85}, {"charges": "0/-1", "above_valence_band_eV": 0.72, "below_conduction_band_eV": 4.79}], "capture_of_a_carrier": {"charge_before": 0, "captures": "electron", "zero_phonon_line_eV": 4.79, "relaxation_energy_eV": 1.51, "mean_phonon_energy_meV": 72, "huang_rhys_factor": 21.1, "classical_barrier_to_nonradiative_capture_eV": 1.78, "emission_peak_if_radiative_eV": 3.28, "emission_width_at_300_K_eV": 0.82}}, "ground_state": {"method": "r²SCAN", "program": "our DFT code", "energy_above_hull_meV_per_atom": 17, "magnetic_order": "none"}, "notes_on_the_results": {"notes": ["VASP then relaxed the perfect cell and three of the defect's structures in HSE06, on the same lattice. The perfect cell's atoms moved by up to 0.02 Å, which gained 0.04 eV, and the defect's structures were given the same moves beforehand. The valence-band top is the perfect cell's highest level, moved by r²SCAN's step from its k-point to the true top. The gap of 5.51 eV is HSE06's by our DFT code on r²SCAN's structure, plus the 0.01 eV by which relaxing widened it at the cell's k-point.", "With r²SCAN, VASP also relaxed the states that are stable or nearly so in a larger supercell, of 192 atoms whose images lie 14.4 Å apart, and corrected them likewise. That changed their energies by −0.05 eV at +1, −0.01 eV at 0 and −0.04 eV at −1. HSE06 wasn't run in that cell, and its energies at those charges are given the same changes.", "As the Fermi level rises through the gap, the defect's charge goes from +1 to 0, then −1. (+1/0) lies 0.66 eV above the valence-band top and 4.85 eV below the conduction-band bottom. (0/−1) lies 0.72 eV above the valence-band top and 4.79 eV below the conduction-band bottom.", "Counting from the valence-band top, the study from r²SCAN's energies, in HSE06's gap of 5.50 eV on r²SCAN's structure, has (+1/0) unsettled at 0.23 eV; (0/−1) at 0.87 eV. That study's energy at a charge of 0 isn't plain r²SCAN's, whose self-interaction tends to spread a carrier. The trapped hole's energy is taken from its orbital, as calculated in the same structure without that carrier.", "At a charge of −1, it has 7 O at 2.23 to 2.46 Å, where Zr had 7 O at 2.04 to 2.29 Å. At a charge of 0, with one unpaired electron and 84% of the atoms' spin on two O, it has 7 O at 2.31 to 2.43 Å, where Zr had 7 O at 2.04 to 2.29 Å. At a charge of +1, it has 7 O at 2.21 to 2.46 Å, where Zr had 7 O at 2.04 to 2.29 Å, and lies 0.3 Å off the site, and one O atom has moved 1.1 Å off its site.", "The defect's own relaxation in HSE06 gained 0.04 eV at +1, 0.02 eV at 0 and 0.01 eV at −1. With self-interaction taken out, the study in r²SCAN traps a hole 0.87 eV from the valence-band top, at a charge of 0. Methods can differ by half an eV or more on such a carrier, even on one structure.", "At a charge of 0 the defect can capture an electron from the conduction-band bottom, which frees 4.79 eV. The atoms then move, by 2.6 amu^½ Å in mass-weighted distance, and give 1.51 eV to phonons, so the emission peaks at 3.28 eV. Of that relaxation, 0.27 eV is the correction for the cell's size, mostly for the ions' polarisation beyond it. The motion and its forces are only those within the cell. By the forces that set off that motion, the phonons' mean energy is 72 meV, and so the Huang–Rhys factor is 21. That makes the band 0.77 eV wide at half its height in the cold, and 0.82 eV at 300 K. The two states' parabolas cross 1.8 eV up, which is the classical barrier to capture without light. Any error in HSE06's gap passes into these energies. Stiff modes rule the phonons' mean energy, so the Huang–Rhys factor is a lower bound. In our one test, HSE06 put the emission of C in GaN 0.6 eV too low.", "The charge 0 is stable by only 0.03 eV, which is within this method's error, so it may not be stable at all. In the study in r²SCAN, the last hole at a charge of +1 is bound hardly more deeply, if at all, than one that traps itself in the perfect crystal, which gains 0.52 eV with its self-interaction avoided. So it may belong or pass to the host, and that charge may not be stable. HSE06 often makes so wide a gap too narrow, by a few tenths of an eV or, in the widest, by over 2 eV, so levels may lie further from one edge or both than is given, and one just inside the true gap may be missed.", "The remaining notes are on the crystal's structure and ground state.", "The crystal lies 17 meV per atom above another structure of this formula, a measured one (COD 2300296) in space group P2_1/c."]}, "run_times": {"this_property": ["Our DFT code, r²SCAN single point (12 atoms, 72 k-points): 4 s on 4 vCPUs (AMD EPYC).", "Our DFT code, HSE06 single point with band energies (12 atoms, 36 k-points, bands at 8 k-points): 55 s on 16 vCPUs (Intel Xeon).", "Our DFT code, r²SCAN single point with band energies (12 atoms, 128 k-points, bands at 4 k-points): 6 s on 4 vCPUs (AMD EPYC).", "Our DFT code, r²SCAN DFPT Γ-point phonons, permittivity and Born charges with their ground state (12 atoms, 72 k-points, further k-points of its own for the field's response): 13 s on 16 vCPUs (AMD EPYC).", "pydefect, finite-size charge corrections, 40 runs: 2 to 3 s each on 4 vCPUs, summing to 1.8 min.", "Its runs, timed or not, include those on the perfect crystal, and the semilocal search for the defect's structures."]}}